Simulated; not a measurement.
{"formula": "La12InSn3", "space_group": "P4/mmm", "property": "magnetic ground state among collinear orders", "method": {"name": "r²SCAN", "program": "dft", "known_error": "On metals with no moment on V to Ni or in an f shell in our tests, it told rightly whether a magnet has a net moment or is an antiferromagnet in 4 of 7, gave moments to 7 of 18 that have no magnetic order, and made weak magnets' moments several times too large. Its competing phases and elements may have used any of our builds. Put on one zero, their energies agreed within 0.13 meV per atom in nine of ten, but about one magnetic run in fifty ended in another state."}, "notes": ["The moments are spins alone, and a site's is that within a sphere whose radius is about 0.4 of its atom's shortest bond.", "A label such as La1 counts that element's sites, in the structure's order.", "The values with spin–orbit coupling rest on a further run, with no atom moved and the spins started along c. All the others leave it out."], "caution": "Some of these results are doubtful; see the notes after them.", "values": {"magnetic_order": "ferromagnetic", "kind_of_order_is_decided_in_this_method": false, "net_moment_μB_per_formula_unit": 3.41, "magnetisation_T": 0.077, "site_moments_μB": {"La1": 0.2, "La2": 0.13, "La3": 0.2, "La4": 0.2, "La5": 0.17, "In": -0.04}, "spin_polarisation_at_fermi_level_percent": -3, "with_spin_orbit": {"net_spin_moment_μB_per_formula_unit": 0.5}, "without_it_on_the_same_k_points": {"net_spin_moment_μB_per_formula_unit": 0.44}, "list_of_orders": [{"order": "parallel spins", "energy_meV_per_magnetic_atom": 0}, {"order": "no moments", "energy_meV_per_magnetic_atom": 8.7}]}, "structure": {"cell": {"a": 5.063, "c": 20.197}, "sites": [["La", "1a", 0, 0, 0], ["La", "1b", 0, 0, 0.5], ["La", "2g", 0, 0, 0.2507], ["La", "4i", 0, 0.5, 0.1265], ["La", "4i", 0, 0.5, 0.3755], ["In", "1c", 0.5, 0.5, 0], ["Sn", "1d", 0.5, 0.5, 0.5], ["Sn", "2h", 0.5, 0.5, 0.2505]], "relaxed_in": "r²SCAN", "starting_structure": "a calculated one from the Alexandria database"}, "ground_state": {"method": "r²SCAN", "program": "dft", "energy_above_hull_meV_per_atom": 0}, "notes_on_the_results": {"notes": ["By their coarse meshes of k-points, the list's energies can be several meV off.", "The polarisation is averaged over about 0.1 eV, and is negative since it favours the minority spin.", "The magnetic order is undecided, since the lowest states are too close to rank with confidence. One of them has no moments, and the values are for another. DFT often gives a metal weak moments that the real one lacks, so this one's may not be real.", "This is the lowest state found from ten collinear starts. The list's distances and energies, per La, are from rougher runs with fewer k-points, on the structure relaxed from parallel spins. With the two compared states relaxed and with the full k-points, the best other state lies 1.6 meV per La higher.", "Its states at the Fermi level have no value with spin–orbit coupling, since the ground state and the further runs with it and without it don't all have the same net moment, which may or may not be the coupling's doing."]}}